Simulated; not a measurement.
{"formula": "Pb5(PO4)3Cl", "space_group": "P6_3/m", "property": "relaxed structure and ground state", "method": {"name": "PBE", "program": "dft", "in_general": "The crystal is relaxed with density functional theory in a plane-wave PAW code, using PBE, a GGA functional, with spin. DFT starts from a learned potential's guess (PET-MAD or PET-OMat) where that lies near the starting structure, and from the starting structure too where the guess goes far. A few collinear magnetic orders are tried wherever a moment survives, and the relaxation keeps the starting symmetry unless such an order lowers it. All this is at 0 K, for perfectly ordered crystals, without zero-point energy, spin–orbit coupling, a Hubbard U or long-range dispersion forces.", "caveats": ["Spin–orbit coupling, which is left out, may narrow this gap. In our tests on 186 insulators with lead, pooled over methods from PBE and r²SCAN to hybrids and G₀W₀, it took 0.3 eV off the gap in the median, and up to 1.4."]}, "structure": {"cell": {"a": 10.215, "c": 7.382}, "sites": [["Pb", "4f", "1/3", "2/3", 0.0054], ["Pb", "6h", 0.261, 0.019, 0.25], ["P", "6h", 0.4117, 0.3787, 0.25], ["O", "6h", 0.1398, 0.6514, 0.25], ["O", "6h", 0.5302, 0.1209, 0.25], ["O", "12i", 0.088, 0.3614, 0.5799], ["Cl", "2b", 0, 0, 0]], "relaxed_in": "PBE", "starting_structure": "a measured one from the Crystallography Open Database", "before_relaxation": {"space_group": "P6_3/m", "cell": {"a": 10.002, "c": 7.341}, "sites": [["Pb", "4f", "1/3", "2/3", 0.0048], ["Pb", "6h", 0.2547, 0.006, 0.25], ["P", "6h", 0.4104, 0.3785, 0.25], ["O", "6h", 0.1437, 0.6554, 0.25], ["O", "6h", 0.5248, 0.1154, 0.25], ["O", "12i", 0.0866, 0.3616, 0.5802], ["Cl", "2b", 0, 0, 0]]}}, "values": {"volume_Å3_per_atom": 15.88, "density_g_per_cm3": 6.75, "formation_energy_eV_per_atom": -1.856, "band_gap_eV": 3.39, "least_direct_gap_eV": 3.59, "magnetic_order": "none"}, "measured": ["Measured at an unlisted temperature: a = 10.002 Å and c = 7.341 Å (Mills et al., American Mineralogist 97, 415, 2012; COD 9016900). The relaxed volume is 4.9% larger. In the measured cell, the relaxed fractional coordinates put every atom within 0.12 Å of its measured place."], "notes_on_the_results": {"notes": ["Relaxed Pb₅(PO₄)₃Cl: space group P6_3/m, 42 atoms in the primitive cell, 15.88 Å³ per atom, 6.75 g/cm³", "Neighbours: Pb1 has 9 O (3 at 2.62, 3 at 2.68 and 3 at 2.93 Å). Pb2 has 5 O (1 at 2.41, 2 at 2.59 and 2 at 2.70 Å) and 2 Cl at 3.17 Å. P has 4 O (1 at 1.55, 2 at 1.56 and 1 at 1.58 Å). O1 has 1 P at 1.55 Å and 2 Pb at 2.62 Å. O2 and O3 have 1 P at 1.56 to 1.58 Å and 3 Pb at 2.41 to 2.93 Å. Cl has 6 Pb at 3.17 Å. The shortest Pb–P distance is 3.20 Å and Pb–Pb 3.61 Å.", "Formation energy: −1.856 eV per atom, from fcc Pb (space group Fm-3m), black P (space group Cmce; measured enthalpies usually start from red P or else from white P, which lies higher), O₂ molecules and Cl₂ molecules.", "Magnetism: no moments survive from a start with parallel spins.", "Band gap (PBE): 3.39 eV, indirect, from a point near k = (0, 0, 0.4) to Γ. The least direct gap is 3.59 eV, at a point near k = (0, 0, 0.09). Spin–orbit coupling, which is left out, may narrow this gap. In our tests on 186 insulators with lead, pooled over methods from PBE and r²SCAN to hybrids and G₀W₀, it took 0.3 eV off the gap in the median, and up to 1.4. Here k is in the reciprocal axes of the conventional cell."]}, "run_times": {"this_calculation": ["The learned potential PET-MAD, first guess at the structure, which DFT may not use (42 atoms): 20 s on 4 vCPUs (AMD EPYC).", "PBE single point (42 atoms, 36 k-points, spin-polarised): 13 s on 16 vCPUs (AMD EPYC).", "PBE relaxation, 2 runs (42 atoms): 8 s (80 k-points, 2 steps) and 20 s (36 k-points, 9 steps) on 16 vCPUs (AMD EPYC).", "PBE single point with band energies, 2 runs (42 atoms, 3×3×3 k-mesh): 9 s (bands at 9 k-points) and 13 s (bands at 29 k-points) on 16 vCPUs.", "PBE single point with band energies (42 atoms, 3×3×3 k-mesh, bands at 6 k-points): 13 s on 4 vCPUs (AMD EPYC).", "Together these used 19 vCPU-minutes."]}}